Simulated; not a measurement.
{"formula": "SrMgF4", "space_group": "P2_1", "property": "the gap and the moments in HISS, a hybrid with two range separations", "method": {"name": "a middle-range hybrid, starting from the crystal as relaxed in r²SCAN", "program": "dft", "run_in": "HISS", "in_general": "HISS has exact exchange only at middle range (Lucero et al., 2012). Spin–orbit coupling and zero-point motion are left out. Allowing for those, in our tests it usually beat HSE06 in main-group semiconductors above 1.5 eV (tetrahedral ones mostly within 0.3), copper and silver halides, and wide-gap ionic crystals, though there it stays too narrow. Narrower gaps were too wide, and transition-metal oxides' by up to 3 eV. The DFT code gives the levels and the moments, and our own scripts find the band edges among them.", "caveats": ["The authors of HISS fitted its three parameters partly to the band gaps of a small set of solids, and this crystal may have been among them."]}, "notes": ["The DFT code calculated the crystal as relaxed in r²SCAN, with no atom moved, in HISS, which has exact exchange only at middle range, on PBE: at most 36%, where two electrons are 0.8 Å apart, and none where they meet or are far apart."], "structure": {"cell": {"a": 7.473, "b": 16.888, "c": 7.801, "beta": 105}, "sites": [["Sr", "2a", 0.1576, 0, 0.1632], ["Sr", "2a", 0.1521, 0.67, 0.6604], ["Sr", "2a", 0.1681, 0.3349, 0.6652], ["Sr", "2a", 0.1821, 0.6799, 0.1679], ["Sr", "2a", 0.2151, 0.0187, 0.683], ["Sr", "2a", 0.2318, 0.3542, 0.1828], ["Mg", "2a", 0.3263, 0.8596, 0.4563], ["Mg", "2a", 0.3262, 0.8571, 0.9559], ["Mg", "2a", 0.3319, 0.1936, 0.9598], ["Mg", "2a", 0.3387, 0.1927, 0.4557], ["Mg", "2a", 0.3383, 0.5245, 0.4621], ["Mg", "2a", 0.3428, 0.5251, 0.9584], ["F", "2a", 0.0892, 0.9198, 0.8712], ["F", "2a", 0.0958, 0.5839, 0.3864], ["F", "2a", 0.0984, 0.9248, 0.4287], ["F", "2a", 0.1006, 0.2591, 0.9276], ["F", "2a", 0.113, 0.2598, 0.3744], ["F", "2a", 0.1118, 0.5888, 0.9134], ["F", "2a", 0.16, 0.7656, 0.4276], ["F", "2a", 0.171, 0.1002, 0.4007], ["F", "2a", 0.172, 0.4334, 0.9029], ["F", "2a", 0.177, 0.0989, 0.9388], ["F", "2a", 0.2124, 0.4256, 0.446], ["F", "2a", 0.2091, 0.756, 0.9098], ["F", "2a", 0.275, 0.1906, 0.6921], ["F", "2a", 0.2763, 0.859, 0.1942], ["F", "2a", 0.3372, 0.5467, 0.7099], ["F", "2a", 0.3495, 0.507, 0.2118], ["F", "2a", 0.3821, 0.8705, 0.7192], ["F", "2a", 0.3841, 0.2072, 0.2193], ["F", "2a", 0.4206, 0.9723, 0.4557], ["F", "2a", 0.4237, 0.9681, 0.0051], ["F", "2a", 0.4312, 0.3054, 0.9497], ["F", "2a", 0.4344, 0.634, 0.4464], ["F", "2a", 0.4515, 0.2982, 0.5249], ["F", "2a", 0.4521, 0.63, 0.0381]], "relaxed_in": "r²SCAN", "starting_structure": "a measured one from the Crystallography Open Database"}, "values": {"band_gap_by_HISS_in_eV": 10.28, "excess_of_the_least_direct_gap_over_the_band_gap_by_HISS_in_eV": 0}, "notes_on_the_results": {"notes": ["Band gap (HISS): 10.28 eV, direct, at Γ. r²SCAN's own gap is 7.72 eV, and direct."]}, "run_times": {"this_calculation": ["HISS single point with band energies (72 atoms, 6 k-points, bands at 6 k-points): 8.9 min on 32 vCPUs (AMD EPYC)."]}}